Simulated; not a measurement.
{"capacitor": "A film of tetragonal (P4mm) PbTiO₃ (001), 17 cation planes thick, ending in TiO₂, at the polar bulk's lattice, between Au(001) electrodes", "model": "It's a periodic stack at 0 K, which starts as one domain with abrupt, coherent interfaces, though the search may move their outermost anions. One slab of the electrode joins the film's top to the next image's bottom, which shorts the capacitor. The cell's area is 15.0 Å², each plane has 1 of the film's cations, and the electrodes are strained onto it. All but three planes at each face of the film move sideways as one, so in its middle the octahedra can't tilt, nor the film polarise in its plane. Each electrode is centred on the fourfold axis of a simple perovskite's cell, and the stack is held to whatever symmetry it has.", "method": "Plane-wave PAW DFT in VASP 6.6.1 at 520 eV, with 6 irreducible k-points, Gaussian smearing of 0.15 eV and no spin. For each face the learned potential PET-MAD proposed structures, from the registries that keep a simple perovskite's fourfold axis, at one orientation of the electrode. Where it found several low ones, they were ranked by three DFT steps each, in a film of 9 cation planes whose middle was held as in the bulk. The whole stack's atoms and its third cell vector were then relaxed in r²SCAN+rVV10, with PET-MAD proposing the steps. Every other method is a single point on that structure. A barrier is the distance from the Fermi level to the film's band edge, extrapolated to its outermost cations along the straight line of the electrostatic potential at its middle's atoms, whose slope is the field. In a polar (001) fluorite that line is fitted with a tail from each face, which falls to 31% a plane, so its field is the one that the middle would have without the faces' distortions. r²SCAN+rVV10's edges are those of a crystal that repeats the film's middle, on a Γ-centred mesh and without spin–orbit coupling. Each other method's edges are those, moved by its difference from r²SCAN+rVV10 in the bulk. r²SCAN+rVV10, PBEsol, LDA and RPBE, whose gaps are too small, are each self-consistent in the whole stack, as is TASK, whose gap is wider. The values with HSE06's edges keep r²SCAN+rVV10's potential and Fermi level in the stack. HSE06's shift of the bulk's edges is calculated with the PAW file Pb_d, and everything else with Pb_d_GW. The polarisation is the Berry phase of the crystal that repeats the middle, and the displacement field adds the electrons' response to the film's field, by PBEsol's optical permittivity. A layer's offset is null where it lacks a fifth or more of the bulk's anions. A contact is a pair within 1.2 times the sum of its covalent radii, and isn't a bond where anions lie between two metals.", "known_errors": "These ideal interfaces miss our marks against measured ones, which are rough, oxidised and full of defects. Our 52 barriers with HSE06's edges are a mean of 0.6 eV (28%) off, counting three that we couldn't calculate as wholly wrong, and their changes between electrodes 0.47 eV (94%), with 71% of signs right. In GaN the Fermi level always came out too near the valence band, by up to 1.2 eV. In our own tests, HSE06 in the whole stack differed from its edges alone by a mean of 0.15 eV, and by up to 0.7 (25%). An electrode twice as thick moved two stacks' barriers by up to 0.07 eV (3%), and Quantum ESPRESSO matched VASP's PBEsol barriers to a mean of 0.01 eV (under 1%). The barriers' changes on switching also miss our mark. Eight are a mean of 0.7 eV (130%) from measured ones, which is worse than guessing no change. SrRuO₃'s screening length on BaTiO₃ is 2.1 and 3.4 times two measured ones. An electrode twice as thick moved two stacks' changes by 0.05 eV (14 and 10%). Faces of nearly the same energy can have very different barriers, and the search can miss a lower one. Between HfO₂, Hf₀.₅Zr₀.₅O₂ and ZrO₂ on one electrode, beyond the usual shift between those films, 30% of the barriers differed by over 0.25 eV (14% of their mean), and the worst by 2.5 eV, which can reverse the change on switching. So such a difference may come from the face that was found, and not from the film or electrode.", "numerical_checks": "The relaxation took 12 DFT points, and left a largest force of 0.012 eV/Å. A single point with spin ended with no moment over 0.05 µB. A finer k-mesh moves PBEsol's barriers by up to 0.126 eV (7.4% of its gap), and the voltage across the film from -0.835 to -0.926 V (by 11%).", "doubts": ["The electrode is strained by up to 5.7%.", "Some of these results are doubtful; see the notes after them."], "the_film's_bulk": {"lattice": "stress-free", "atoms_in_its_cell": 5, "that_cell's_r²SCAN+rVV10_edges_A": [3.879, 3.879, 4.179], "angles_deg": [90.0, 90.0, 90.0], "gaps_eV": {"r²SCAN+rVV10": 2.04, "PBEsol": 1.7, "LDA": 1.64, "RPBE": 1.78, "TASK": 2.55, "HSE06": 2.94}, "the_polar_phase's_r²SCAN+rVV10_polarisation_across_the_film_uC_per_cm2": 91.8, "its_PBEsol_optical_permittivity": 6.77}, "the_electrodes": {"crystal": "fcc Au", "face": "Au(001)", "r²SCAN+rVV10_bulk_a_b_c_A": [4.112, 4.112, 4.112], "principal_strains_to_fit_the_film_percent": [-5.7, -5.7], "atomic_planes": 5, "atoms_in_its_first_plane": {"Au": 2}}, "on_switching": {"about": "The downward state is the upward one inverted. Each electrode keeps one registry in both polarities, but its bonding can change. The effective screening length is ε₀ times the barrier's change over the displacement field's, and is negative where that bonding outweighs the imperfect screening.", "either_electrode": {"electron_barrier_with_the_polarisation_pointing_away_less_towards_it_eV": {"r²SCAN+rVV10": 0.9, "PBEsol": 0.83, "LDA": 0.82, "RPBE": 0.85, "TASK": 1.06, "the_methods_agree_in_sign": "yes", "PBEsol_on_a_finer_k-mesh": 0.93}, "r²SCAN+rVV10_effective_screening_length_A": 0.054}}, "polarised_upwards": {"outcome": "It stays polar, with 82% of the bulk's polarisation across its middle.", "between_the_outermost_cation_planes_A": 32.67, "barriers_at_the_bottom_and_top_eV": {"HSE06's edges on r²SCAN+rVV10's line-up": {"for_electrons": [1.69, 0.79], "for_holes": [1.2, 2.1]}, "r²SCAN+rVV10": {"for_electrons": [1.17, 0.27], "for_holes": [0.83, 1.73]}, "PBEsol": {"for_electrons": [0.96, 0.13], "for_holes": [0.69, 1.52]}, "LDA": {"for_electrons": [0.91, 0.09], "for_holes": [0.69, 1.5]}, "RPBE": {"for_electrons": [1.01, 0.16], "for_holes": [0.73, 1.58]}, "TASK": {"for_electrons": [1.43, 0.37], "for_holes": [1.08, 2.14]}, "PBEsol_on_a_finer_k-mesh": {"for_electrons": [1.09, 0.16], "for_holes": [0.56, 1.49]}}, "upward_field_in_the_film_MV_per_cm": {"r²SCAN+rVV10": -2.8, "PBEsol": -2.6, "LDA": -2.5, "RPBE": -2.6, "TASK": -3.3}, "r²SCAN+rVV10_in_the_middle": {"upward_polarisation_of_its_structure_at_no_field_uC_per_cm2": 75.6, "upward_displacement_field_uC_per_cm2": 73.9, "strain_across_the_film_percent": -2.1}, "r²SCAN+rVV10_cation_planes_from_the_bottom": {"height_A": [0.0, 2.07, 4.04, 6.19, 8.12, 10.27, 12.21, 14.36, 16.3, 18.45, 20.39, 22.55, 24.48, 26.64, 28.58, 30.72, 32.67], "cations'_offset_above_their_layer's_anions_A": [0.29, 0.3, 0.29, 0.35, 0.28, 0.35, 0.28, 0.36, 0.28, 0.36, 0.28, 0.36, 0.28, 0.36, 0.28, 0.34, 0.34], "that_offset_in_the_bulk_A": [0.34, 0.47, 0.34, 0.47, 0.34, 0.47, 0.34, 0.47, 0.34, 0.47, 0.34, 0.47, 0.34, 0.47, 0.34, 0.47, 0.34], "states_at_the_Fermi_level_per_eV_and_cation": [0.012, 0.0036, 0.00057, 0.00019, 3.4e-05, 1.4e-05, 3e-06, 1.2e-06, 3.1e-06, 2e-06, 5.5e-05, 2.5e-05, 0.00078, 0.00035, 0.014, 0.011, 0.36], "cations'_mean_Bader_charge_e": [2.26, 1.44, 2.31, 1.43, 2.31, 1.43, 2.31, 1.43, 2.31, 1.43, 2.31, 1.43, 2.31, 1.43, 2.31, 1.44, 2.19]}, "r²SCAN+rVV10_interfaces": {"bottom": {"outermost_cations_to_the_electrode's_first_plane_A": 2.56, "that_plane's_buckling_A": 0.0, "outermost_non-metals'_heights_beyond_those_cations_A": {"O": [0.29, 0.29]}, "contacts_from_the_film_to_the_electrode": [{"pair": "O–Au", "per_nm2": 13.3, "shortest_and_mean_A": [2.27, 2.27]}, {"pair": "Ti–Au", "per_nm2": 26.6, "shortest_and_mean_A": [3.21, 3.21]}], "Bader_charge_of_the_electrode's_nearer_half_e_per_nm2": 1.68, "outermost_non-metals'_mean_Bader_charges_e": {"O": -1.15}, "search": "PET-MAD relaxed 4 structures, and DFT tried 2. In J/m² over the chosen one, as the mean of both polarities, they had 0.00, 0.23 in r²SCAN+rVV10, roughly, and 0.00, 0.26 on PET-MAD."}, "top": {"outermost_cations_to_the_electrode's_first_plane_A": 2.42, "that_plane's_buckling_A": 0.0, "outermost_non-metals'_heights_beyond_those_cations_A": {"O": [-0.34, -0.34]}, "contacts_from_the_film_to_the_electrode": [{"pair": "Ti–Au", "per_nm2": 26.6, "shortest_and_mean_A": [3.1, 3.1]}], "Bader_charge_of_the_electrode's_nearer_half_e_per_nm2": -1.81, "outermost_non-metals'_mean_Bader_charges_e": {"O": -1.2}, "search": "PET-MAD relaxed 4 structures, and DFT tried 2. In J/m² over the chosen one, as the mean of both polarities, they had 0.00, 0.23 in r²SCAN+rVV10, roughly, and 0.00, 0.26 on PET-MAD."}}, "r²SCAN+rVV10_structure": {"formula": "Ti9O26Pb8Au10", "cell_A": [[3.879, 0.0, 0.0], [0.0, 3.879, 0.0], [0.0, 0.0, 46.61]], "atoms_x_y_z_A": "Au 0.00 0.00 -4.77; Au 1.94 1.94 -4.75; Au 1.94 0.00 -2.56; Au 0.00 1.94 -2.56; O 1.94 0.00 -0.29; O 0.00 1.94 -0.29; Ti 1.94 1.94 0.00; O 1.94 1.94 1.77; Pb 0.00 0.00 2.07; O 1.94 0.00 3.76; O 0.00 1.94 3.76; Ti 1.94 1.94 4.04; O 1.94 1.94 5.84; Pb 0.00 0.00 6.19; O 1.94 0.00 7.85; O 0.00 1.94 7.85; Ti 1.94 1.94 8.12; O 1.94 1.94 9.92; Pb 0.00 0.00 10.27; O 1.94 0.00 11.93; O 0.00 1.94 11.93; Ti 1.94 1.94 12.21; O 1.94 1.94 14.01; Pb 0.00 0.00 14.36; O 1.94 0.00 16.02; O 0.00 1.94 16.02; Ti 1.94 1.94 16.30; O 1.94 1.94 18.10; Pb 0.00 0.00 18.45; O 1.94 0.00 20.11; O 0.00 1.94 20.11; Ti 1.94 1.94 20.39; O 1.94 1.94 22.19; Pb 0.00 0.00 22.55; O 1.94 0.00 24.21; O 0.00 1.94 24.21; Ti 1.94 1.94 24.48; O 1.94 1.94 26.28; Pb 0.00 0.00 26.64; O 1.94 0.00 28.30; O 0.00 1.94 28.30; Ti 1.94 1.94 28.58; O 1.94 1.94 30.38; Pb 0.00 0.00 30.72; O 1.94 0.00 32.33; O 0.00 1.94 32.33; Ti 1.94 1.94 32.67; Au 1.94 0.00 35.09; Au 0.00 1.94 35.09; Au 1.94 1.94 37.33; Au 0.00 0.00 37.37; Au 1.94 0.00 39.58; Au 0.00 1.94 39.58"}}, "notes_on_the_results": {"doubts": ["In this stack, a finer k-mesh moves PBEsol's barriers by up to 0.126 eV (7.4% of its gap), and the voltage across the film from -0.835 to -0.926 V (by 11%).", "In this stack, in r²SCAN+rVV10 a band edge at a face is within 0.3 eV of the Fermi level or past it, so carriers may spill into the film and screen it more than they would with the true gap."]}, "run_times": ["r²SCAN+rVV10 relaxation of the film's bulk crystal in VASP (5 atoms): 538 s on 32 vCPUs (AMD EPYC).", "r²SCAN+rVV10, PBEsol, LDA, RPBE, TASK band edges of the film's bulk crystal in VASP (5 atoms): 48 s on 32 vCPUs (AMD EPYC).", "r²SCAN+rVV10, HSE06 band edges of the film's bulk crystal in VASP (5 atoms): 689 s on 32 vCPUs (AMD EPYC).", "r²SCAN+rVV10 Berry phases and PBEsol optical permittivity of the film's bulk crystal in VASP (5 atoms): 880 s on 32 vCPUs (AMD EPYC).", "r²SCAN+rVV10 relaxation of an electrode's bulk crystal in VASP (4 atoms): 206 s on 16 vCPUs (AMD EPYC).", "search for an interface's structure with the learned potential PET-MAD, 2 runs (28 atoms): 25 s each on 8 vCPUs (AMD EPYC).", "first relaxation of a capacitor with the learned potential PET-MAD, 3 runs (33 to 53 atoms): 11 to 23 s each on 8 vCPUs (AMD EPYC).", "r²SCAN+rVV10 relaxation of a capacitor in VASP, with steps from PET-MAD, 4 runs (33 to 53 atoms): 798 to 3,829 s each on 32 vCPUs (AMD EPYC, Intel Xeon).", "r²SCAN+rVV10 single point of a capacitor in VASP, with Bader charges by critic2 (53 atoms): 537 s on 32 vCPUs (AMD EPYC).", "PBEsol, LDA, RPBE single points of a capacitor in VASP (53 atoms): 344 s on 32 vCPUs (Intel Xeon).", "PBEsol single point of a capacitor in VASP (53 atoms): 494 s on 32 vCPUs (AMD EPYC).", "r²SCAN+rVV10 single point of a capacitor with spin in VASP (53 atoms): 870 s on 32 vCPUs (AMD EPYC).", "TASK single point of a capacitor in VASP (53 atoms): 602 s on 32 vCPUs (AMD EPYC).", "r²SCAN+rVV10 band edges and Berry phase of a crystal that repeats the film's middle in VASP (5 atoms): 134 s on 32 vCPUs (AMD EPYC)."]}